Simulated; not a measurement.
{"step": "cyclo[CH(SiH2)CHCHCHCH]* → (Cp)* + SiH2*", "abbreviations": {"Cp": "cyclopentadienyl, C5H5"}, "face": "C54-TiSi₂(111)", "about": "Part of a network of reactions for the thermal atomic layer deposition of TiSi2 on itself. The slab was cut from the crystal at rev-vdW-DF2's lattice (a = 4.805, b = 8.267, c = 8.541 Å), and is 6.9 Å thick, with its lowest 42% of atoms held and Si outermost. In rev-vdW-DF2 it had the lowest surface energy of 26 endings of 9 low-index faces that aren't polar, each in its smallest cell, at chemical potentials midway between those of the film's equilibria with its two neighbouring solids. In rev-vdW-DF2's tests of this slab with Cl, CO and an adatom, a finer k-mesh than the energies' moved an energy of adsorption by up to 0.01 eV (1.1%), a wider cell (where the site was the same) by 0.006 eV (0.5%), and more held layers by 0.04 eV (3.5%), where the percentages are of those energies' mean size. The film is taken to be this form of the crystal, though it may grow in another, or be amorphous.", "method": "Plane-wave PAW DFT in our DFT code. rev-vdW-DF2 made the structures and vibrations, from starts that learned potentials proposed, and r²SCAN+rVV10, optB88-vdW and RPBE are single points on those structures. optB88-vdW is close kin to rev-vdW-DF2, so their agreement shows little, and RPBE has no dispersion, so it binds large fragments too weakly. A star marks what is adsorbed. Each fragment is alone in its cell on a clean face, where a film that grows is crowded and rough. Energies are electronic, with no zero-point energy unless they say so. The slab is Ti24Si48, with its lowest 30 atoms held, in a cell of 1.36 nm² by 25 Å, with a dipole correction. Its k-mesh is 2×2 shifted for structures and 3×3 for energies, which are extrapolated from a Gaussian smearing of 0.2 eV. Each energy had a search for lower electronic states. rev-vdW-DF2's also tested for a magnet, and the other methods have spin only where it found one. Wavenumbers are with the slab held still, so by the reduced mass the stretch of a bond to one of its atoms is too low, by up to about half where that atom is much the lighter. Reactants and products are each at their lowest found, and apart, from runs that aren't among those timed here. Atoms count as bonded within 1.22 times the sum of their covalent radii plus 0.1 Å, and hollows of different stacking aren't told apart.", "search": "The learned potential PET-MAD began 18 scans and 40 guesses with the bonds half made, and refined the lowest, which it also tried at 24 other places. Another learned potential climbed from 32 copies of the lowest tops. DFT tried 3 of the lowest paths, and a lower one may exist. Moves between sites and conformers are taken to be faster than the step. One calculator jumped between all these structures, which is the likely cause of any warning on its trajectory's energy.", "known_errors": ["Against 15 barriers of small molecules on Ru, Rh, Ir and NiAl, derived from measurements (three are those of functionals that match molecular beams, one of them RPBE), the mean absolute error was 0.41 eV (46% of the mean size) in rev-vdW-DF2, 0.50 (55%) in r²SCAN+rVV10, 0.35 (39%) in optB88-vdW and 0.16 (18%) in RPBE. On average rev-vdW-DF2 put the 7 from the gas 0.56 eV (77%) too low, the 5 splittings on the surface 0.29 eV (31%) too low and the 3 recombinations 0.28 eV (22%) too high. In rev-vdW-DF2, 29 differences between them of over 0.2 eV (0.87 on average) were 58% off, and 86% had the right sign. So rev-vdW-DF2 missed our pass mark (0.2 eV and 25%, with differences under 50% off and 85% right in sign). RPBE met it. Trends between faces are barely tested. No measured case had a halogen, a precursor or a large ligand, or was on Mo or a silicide.", "A random 162 steps were searched again on PET-MAD alone, about three times as hard and from another seed. In rev-vdW-DF2 its top was over 0.1 eV lower (about 14% of a typical barrier) in 24, and that much higher in 11. Only 10 of the lower ones were converged saddles that lead to the products, and those were at most 0.5 eV lower.", "As a test of the program alone, VASP made r²SCAN+rVV10 single points on the same structures for 1099 steps of smaller fragments without spin. Its barriers differed from our DFT code's by a mean 0.004 eV (0.6% of their mean size), and by at most 0.03."], "outcome": "The top is a saddle that was converged on DFT's forces, with a negative curvature along its mode. DFT relaxations from its two sides gave the structures before and after it. Those could stop at 0.05 eV/Å, so either may be a shelf and no true minimum.", "top_above_the_reactants_eV": {"r²SCAN+rVV10": 0.47, "optB88-vdW": 0.5, "RPBE": 0.56}, "reaction_energy_eV": {"rev-vdW-DF2": -0.32, "r²SCAN+rVV10": -0.32, "optB88-vdW": -0.37, "RPBE": -0.2, "range": "0.17 eV, 56% of their mean size (0.05 eV without RPBE)", "signs": "agree"}, "rates": {"about": "By transition-state theory, at kT/h over the highest in free energy of the top and the two sides, with no tunnelling, diffusion or count of equivalent paths. Where two fragments meet, a constant is per site, and is to be multiplied by both coverages. The adsorbate's atoms vibrate harmonically on a rigid slab, with imaginary modes and those under 50 cm⁻¹ raised to that, which understates the entropy of what is loosely bound.", "°C": [200, 300, 400], "forward": {"rev-vdW-DF2_zero_point_change_to_the_top_eV": -0.04, "rev-vdW-DF2_prefactor_over_the_top_at_300_°C_per_s": "1.8e+12", "log10_rate_constant_per_s": {"rev-vdW-DF2": [8.9, 9.5, 9.9], "r²SCAN+rVV10": [7.6, 8.5, 9.0], "optB88-vdW": [7.4, 8.2, 8.8], "RPBE": [6.6, 7.6, 8.4], "range": [2.3, 1.9, 1.5], "range_without_RPBE": [1.5, 1.3, 1.1]}}, "backward": {"rev-vdW-DF2_zero_point_change_to_the_top_eV": -0.04, "rev-vdW-DF2_prefactor_over_the_top_at_300_°C_per_s": "3.7e+12", "log10_rate_constant_per_s": {"rev-vdW-DF2": [5.8, 7.0, 7.8], "r²SCAN+rVV10": [4.6, 6.0, 7.0], "optB88-vdW": [3.8, 5.3, 6.4], "RPBE": [4.9, 6.2, 7.2], "range": [2.0, 1.7, 1.4], "range_without_RPBE": [2.0, 1.7, 1.4]}}}, "in_rev-vdW-DF2": {"apart": {"cyclo[CH(SiH2)CHCHCHCH]*": "Si to 1 Si and 1 Ti; H to 1 Ti", "(Cp)*": "C to 1 Ti (×5)", "SiH2*": "Si to 2 Si and 1 Ti"}, "along_the_path": {"before": {"eV_against_the_top_on_the_structures_mesh": -0.3, "parting_Si1–C4_Å": 1.92, "bonded": "Si to 1 Si and 1 Ti; H to 1 Ti"}, "top": {"eV_against_the_top_on_the_structures_mesh": 0.0, "parting_Si1–C4_Å": 2.12, "bonded": "Si to 2 Si and 2 Ti; H to 1 Ti; C to 1 Si"}, "after": {"eV_against_the_top_on_the_structures_mesh": -0.43, "parting_Si1–C4_Å": 3.15, "bonded": "Si to 3 Si and 2 Ti; H to 1 Ti; C to 1 Si"}}, "at_the_top": {"bonds_to_the_slab_Å": {"Si1–Si(s)": [2.42, 2.85], "Si1–Ti(s)": [2.59, 3.04], "H3–Ti(s)": [1.94], "C12–Si(s)": [2.33]}, "own_bonds_Å": {"Si1–H2": 1.51, "Si1–H3": 1.62, "Si1–C4": 2.12, "C4–C6": 1.45, "C6–C8": 1.39, "C8–C10": 1.42, "C4–C12": 1.47, "C10–C12": 1.41}, "bader_charges_e": {"Si1": 1.32, "C4": -0.38, "C6": -0.04, "C8": -0.03, "C10": -0.05, "C12": -0.22}, "work_function_eV": {"clean": 4.68, "with_it": 4.16}, "d_band_centre_of_the_bonded_atoms_when_clean_eV": 1.08, "largest_move_of_a_slab_atom_Å": 0.69, "wavenumbers_cm-1": "61i 48 78 95 124 171 198 269 283 509 550 581 684 702 752 756 810 813 840 860 906 965 992 1056 1059 1099 1160 1232 1301 1359 1400 1445 1459 2016 3042 3100 3115 3120 3139", "structure_Å": "Si1 0.00 0.00 0.94; H2 -0.71 1.15 1.61; H3 1.58 0.32 1.02; C4 0.17 -1.11 2.74; H5 0.67 -0.31 3.30; C6 -1.19 -1.50 3.03; H7 -1.99 -0.80 3.28; C8 -1.33 -2.86 2.85; H9 -2.25 -3.43 2.91; C10 -0.06 -3.40 2.50; H11 0.15 -4.45 2.28; C12 0.88 -2.35 2.41; H13 1.96 -2.46 2.39; Ti(s) -1.03 0.83 -1.80; Ti(s) 1.84 0.03 -0.88; Si(s) -1.90 -1.44 -0.63; Si(s) 0.55 -2.21 0.11"}}, "notes_on_the_results": {"doubts": ["(Cp)* moves an atom of the slab by 1.39 Å, so it doesn't simply lie on the face as that was cut."]}, "run_times": ["a search for a fragment's poses with the learned potential PET-MAD (85 atoms): 539 s on 16 vCPUs (AMD EPYC).", "a search for a step's saddles with the learned potential PET-MAD (85 atoms): 1,146 s on 16 vCPUs (AMD EPYC).", "rev-vdW-DF2 search for a saddle and its ends in our DFT code, with the learned potential PET-MAD choosing the steps, 2 runs (85 atoms): 162 to 1,062 s each on 16 vCPUs (AMD EPYC).", "rev-vdW-DF2 relaxation of a slab in our DFT code (72 atoms): 25 s on 16 vCPUs (AMD EPYC).", "rev-vdW-DF2 single point on a slab in our DFT code, with a search for lower electronic states, 3 runs (72 to 85 atoms): 14 to 272 s each on 16 vCPUs (AMD EPYC).", "r²SCAN+rVV10 single point on a slab in our DFT code, with a search for lower electronic states, 2 runs (72 to 85 atoms): 85 to 143 s each on 16 vCPUs (AMD EPYC).", "optB88-vdW single point on a slab in our DFT code, with a search for lower electronic states, 2 runs (72 to 85 atoms): 27 to 54 s each on 16 vCPUs (AMD EPYC, Intel Xeon).", "RPBE single point on a slab in our DFT code, with a search for lower electronic states, 2 runs (72 to 85 atoms): 19 to 28 s each on 16 vCPUs (AMD EPYC).", "searches for saddles and their ends with a learned potential, and not DFT (85 atoms): 26 s on one shared H100.", "rev-vdW-DF2 force constants of an adsorbate by finite differences in our DFT code, 3 runs (85 atoms): 341 to 460 s each on 16 vCPUs (AMD EPYC)."]}